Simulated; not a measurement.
{"material": "amorphous Ti₀.₆Pr₀.₄O₁.₈ on GaN", "family": "amorphous insulators on GaN and silicon carbide", "design": {"channel": "GaN", "host": "Ti", "guest": "Pr", "share": 0.4, "nitrogen": 0}, "what": "one periodic stack of amorphous Ti₀.₆Pr₀.₄O₁.₈ and GaN(0001), with two interfaces", "formula": "Ga120Pr14Ti21H18N120O72", "method": "Quenched from the melt with the learned potential PET-MAD, and partly relaxed in r²SCAN (our DFT code) with the channel's inner planes held. The barriers use this stack's line-up, HSE06 edges for the channel, and dielectric-dependent PBE0 edges for the vibrating glass. The channel is two mirrored halves, whose backs are capped with hydrogen and face each other across a gap.", "check_against_measurements": {"summary": "Barriers for holes were compared with 18 photoemission values from three groups, mostly of simple oxides on GaN. A change of insulator within one group's values was 0.63 eV off, against 1.03 eV for predicting no change, but among the metal oxides alone it was hardly better than predicting no change. Barriers for electrons failed the same check (1.6 eV off, no better than no change), and oxynitrides, the interface's own dipole and the other properties are unchecked.", "properties": {"barrier for holes": {"bar": "missed, with an error in a change of 0.63 eV, where 0.5 was allowed and predicting no change gives 1.03", "least_change_taken_as_resolved": "0.65 eV"}}, "failed": {"barrier for electrons": "an error in a change of 1.63 eV, against a bar of 0.50 and 1.60 for predicting no change"}}, "known_limit": "Against 12 measured cases on GaN and SiC, ten of this method's conduction edges were within about 0.8 eV, as often high as low. MgO's was about 3 eV too low, and that of an oxide of Al and Ti 1.5 eV too high. So a change in the barrier for electrons between insulators was no better than predicting none. Where our DFT code holds a lanthanide's 4f shell in the core, it uses pslibrary's PAW files with an added f projector. That projector was set by agreement with VASP, so a repeat in VASP isn't wholly independent.", "caveats": ["The learned potential treated Pr as La. DFT has Pr with its 4f shell in the core, so the edges leave out any 4f levels.", "By our own rule, a cell is partly crystallised if its cations' strongest Bragg peak is over half a perfect crystal's. Glassy ones have 0.15 to 0.4 of it, and some lie between.", "The hybrid's gaps of these glasses can miss those of real films by about 2 eV either way. Silica's is 9.9 eV against a measured 8.9 (Afanas'ev and Stesmans, 2000), and MgO's barriers on GaN are 2.3 eV for holes and 0.1 for electrons, against a measured 1.2 and 2.8 (Supardan and colleagues, 2019)."], "against_photoemission": "This very pair wasn't compared. In the check's TiO₂ on GaN, the insulator's conduction edge over the channel's valence edge is 0.53 eV above one group's measured value, and the barrier for holes is 0.34 eV above one group's measured value. This design may miss by another amount.", "quench_ps": 13.8, "partly_crystallised": false, "strongest_bragg_peak_of_the_cations": 0.21, "barriers_ev": {"electrons": 1.145, "holes": 0.841}, "r2scan_gap_at_one_k_point_ev": 2.39, "largest_force_left_ev_angstrom": 0.107, "structure_from_learned_potential": {"lattice_angstrom": [[9.567, 5.524, 0.0], [-9.567, 5.524, 0.0], [0.0, 0.0, 44.966]], "sites_fractional": [["Ga", 0.9914, 0.4908, 0.6221], ["Ga", 0.1624, 0.8292, 0.6156], ["Ga", 0.9951, 0.9962, 0.625], ["Ga", 0.1613, 0.3304, 0.6241], ["Ga", 0.3257, 0.6606, 0.6267], ["Ga", 0.3322, 0.1675, 0.6248], ["Ga", 0.4934, 0.4963, 0.6236], ["Ga", 0.6645, 0.83, 0.624], ["Ga", 0.4981, 0.9963, 0.6236], ["Ga", 0.6647, 0.3313, 0.6244], ["Ga", 0.831, 0.6604, 0.6236], ["Ga", 0.8288, 0.1644, 0.623], ["N", 0.162, 0.6619, 0.6094], ["N", 0.3306, 0.9988, 0.6104], ["N", 0.1627, 0.1619, 0.6105], ["N", 0.3267, 0.4978, 0.6096], ["N", 0.4952, 0.8276, 0.611], ["N", 0.4978, 0.3308, 0.6099], ["N", 0.6635, 0.6621, 0.61], ["N", 0.8299, 0.9965, 0.6097], ["N", 0.6618, 0.1639, 0.6089], ["N", 0.8271, 0.4961, 0.6087], ["N", 0.9962, 0.8311, 0.6091], ["N", 0.9967, 0.3262, 0.6085], ["Ga", 0.1667, 0.664, 0.5654], ["Ga", 0.3351, 0.0022, 0.5656], ["Ga", 0.166, 0.1662, 0.5668], ["Ga", 0.3323, 0.4997, 0.5665], ["Ga", 0.4993, 0.832, 0.5669], ["Ga", 0.5004, 0.3334, 0.5665], ["Ga", 0.6659, 0.6658, 0.5665], ["Ga", 0.8328, 0.9996, 0.5664], ["Ga", 0.6667, 0.1671, 0.566], ["Ga", 0.8319, 0.4992, 0.5658], ["Ga", 0.9976, 0.8334, 0.5652], ["Ga", 0.9999, 0.3317, 0.5657], ["N", 0.0, 0.5, 0.552], ["N", 0.1667, 0.8333, 0.552], ["N", 0.0, 0.0, 0.552], ["N", 0.1667, 0.3333, 0.552], ["N", 0.3333, 0.6667, 0.552], ["N", 0.3333, 0.1667, 0.552], ["N", 0.5, 0.5, 0.552], ["N", 0.6667, 0.8333, 0.552], ["N", 0.5, 0.0, 0.552], ["N", 0.6667, 0.3333, 0.552], ["N", 0.8333, 0.6667, 0.552], ["N", 0.8333, 0.1667, 0.552], ["Ga", 0.0, 0.5, 0.5085], ["Ga", 0.1667, 0.8333, 0.5085], ["Ga", 0.0, 0.0, 0.5085], ["Ga", 0.1667, 0.3333, 0.5085], ["Ga", 0.3333, 0.6667, 0.5085], ["Ga", 0.3333, 0.1667, 0.5085], ["Ga", 0.5, 0.5, 0.5085], ["Ga", 0.6667, 0.8333, 0.5085], ["Ga", 0.5, 0.0, 0.5085], ["Ga", 0.6667, 0.3333, 0.5085], ["Ga", 0.8333, 0.6667, 0.5085], ["Ga", 0.8333, 0.1667, 0.5085], ["N", 0.1667, 0.6667, 0.4942], ["N", 0.3333, 1.0, 0.4942], ["N", 0.1667, 0.1667, 0.4942], ["N", 0.3333, 0.5, 0.4942], ["N", 0.5, 0.8333, 0.4942], ["N", 0.5, 0.3333, 0.4942], ["N", 0.6667, 0.6667, 0.4942], ["N", 0.8333, 1.0, 0.4942], ["N", 0.6667, 0.1667, 0.4942], ["N", 0.8333, 0.5, 0.4942], ["N", 0.0, 0.8333, 0.4942], ["N", 1.0, 0.3333, 0.4942], ["Ga", 0.1667, 0.6667, 0.4507], ["Ga", 0.3333, 1.0, 0.4507], ["Ga", 0.1667, 0.1667, 0.4507], ["Ga", 0.3333, 0.5, 0.4507], ["Ga", 0.5, 0.8333, 0.4507], ["Ga", 0.5, 0.3333, 0.4507], ["Ga", 0.6667, 0.6667, 0.4507], ["Ga", 0.8333, 1.0, 0.4507], ["Ga", 0.6667, 0.1667, 0.4507], ["Ga", 0.8333, 0.5, 0.4507], ["Ga", 0.0, 0.8333, 0.4507], ["Ga", 1.0, 0.3333, 0.4507], ["N", 0.0, 0.5, 0.4365], ["N", 0.1667, 0.8333, 0.4365], ["N", 0.0, 0.0, 0.4365], ["N", 0.1667, 0.3333, 0.4365], ["N", 0.3333, 0.6667, 0.4365], ["N", 0.3333, 0.1667, 0.4365], ["N", 0.5, 0.5, 0.4365], ["N", 0.6667, 0.8333, 0.4365], ["N", 0.5, 0.0, 0.4365], ["N", 0.6667, 0.3333, 0.4365], ["N", 0.8333, 0.6667, 0.4365], ["N", 0.8333, 0.1667, 0.4365], ["Ga", 0.0, 0.5, 0.3929], ["Ga", 0.1667, 0.8333, 0.3929], ["Ga", 0.0, 0.0, 0.3929], ["Ga", 0.1667, 0.3333, 0.3929], ["Ga", 0.3333, 0.6667, 0.3929], ["Ga", 0.3333, 0.1667, 0.3929], ["Ga", 0.5, 0.5, 0.3929], ["Ga", 0.6667, 0.8333, 0.3929], ["Ga", 0.5, 0.0, 0.3929], ["Ga", 0.6667, 0.3333, 0.3929], ["Ga", 0.8333, 0.6667, 0.3929], ["Ga", 0.8333, 0.1667, 0.3929], ["N", 0.1667, 0.6667, 0.3787], ["N", 0.3333, 1.0, 0.3787], ["N", 0.1667, 0.1667, 0.3787], ["N", 0.3333, 0.5, 0.3787], ["N", 0.5, 0.8333, 0.3787], ["N", 0.5, 0.3333, 0.3787], ["N", 0.6667, 0.6667, 0.3787], ["N", 0.8333, 1.0, 0.3787], ["N", 0.6667, 0.1667, 0.3787], ["N", 0.8333, 0.5, 0.3787], ["N", 0.0, 0.8333, 0.3787], ["N", 1.0, 0.3333, 0.3787], ["H", 0.3333, 1.0, 0.356], ["H", 0.1667, 0.1667, 0.356], ["H", 0.3333, 0.5, 0.356], ["H", 0.5, 0.8333, 0.356], ["H", 0.6667, 0.6667, 0.356], ["H", 0.6667, 0.1667, 0.356], ["H", 0.8333, 0.5, 0.356], ["H", 0.0, 0.8333, 0.356], ["H", 1.0, 0.3333, 0.356], ["Ga", 0.0019, 0.5045, 0.0023], ["Ga", 0.1667, 0.8357, 0.9975], ["Ga", 0.9985, 0.9991, 0.9982], ["Ga", 0.1654, 0.3331, 0.0081], ["Ga", 0.3354, 0.6718, 0.9988], ["Ga", 0.3361, 0.1717, 0.9999], ["Ga", 0.5008, 0.5025, 0.0025], ["Ga", 0.6645, 0.832, 1.0], ["Ga", 0.5079, 0.9997, 0.9968], ["Ga", 0.6698, 0.3364, 0.9993], ["Ga", 0.8291, 0.6658, 0.0002], ["Ga", 0.8322, 0.172, 0.0008], ["N", 0.1694, 0.6714, 0.0138], ["N", 0.338, 0.0031, 0.0115], ["N", 0.1656, 0.1652, 0.0147], ["N", 0.331, 0.5026, 0.0146], ["N", 0.5001, 0.8332, 0.0146], ["N", 0.5031, 0.3356, 0.0142], ["N", 0.665, 0.6689, 0.0159], ["N", 0.8327, 0.0025, 0.0129], ["N", 0.665, 0.1683, 0.0142], ["N", 0.834, 0.5019, 0.0149], ["N", 0.9989, 0.8337, 0.0132], ["N", 0.0005, 0.336, 0.0158], ["Ga", 0.1678, 0.6684, 0.0574], ["Ga", 0.3347, 0.9997, 0.0563], ["Ga", 0.1663, 0.1642, 0.0586], ["Ga", 0.3347, 0.5026, 0.0587], ["Ga", 0.5004, 0.8339, 0.0575], ["Ga", 0.501, 0.3333, 0.0578], ["Ga", 0.6673, 0.6678, 0.0584], ["Ga", 0.8332, 1.0, 0.057], ["Ga", 0.6654, 0.1662, 0.0574], ["Ga", 0.8326, 0.5002, 0.058], ["Ga", 0.0001, 0.833, 0.057], ["Ga", 0.9985, 0.3335, 0.0593], ["N", 0.0, 0.5, 0.072], ["N", 0.1667, 0.8333, 0.072], ["N", 0.0, 0.0, 0.072], ["N", 0.1667, 0.3333, 0.072], ["N", 0.3333, 0.6667, 0.072], ["N", 0.3333, 0.1667, 0.072], ["N", 0.5, 0.5, 0.072], ["N", 0.6667, 0.8333, 0.072], ["N", 0.5, 0.0, 0.072], ["N", 0.6667, 0.3333, 0.072], ["N", 0.8333, 0.6667, 0.072], ["N", 0.8333, 0.1667, 0.072], ["Ga", 0.0, 0.5, 0.1155], ["Ga", 0.1667, 0.8333, 0.1155], ["Ga", 0.0, 0.0, 0.1155], ["Ga", 0.1667, 0.3333, 0.1155], ["Ga", 0.3333, 0.6667, 0.1155], ["Ga", 0.3333, 0.1667, 0.1155], ["Ga", 0.5, 0.5, 0.1155], ["Ga", 0.6667, 0.8333, 0.1155], ["Ga", 0.5, 0.0, 0.1155], ["Ga", 0.6667, 0.3333, 0.1155], ["Ga", 0.8333, 0.6667, 0.1155], ["Ga", 0.8333, 0.1667, 0.1155], ["N", 0.1667, 0.6667, 0.1298], ["N", 0.3333, 1.0, 0.1298], ["N", 0.1667, 0.1667, 0.1298], ["N", 0.3333, 0.5, 0.1298], ["N", 0.5, 0.8333, 0.1298], ["N", 0.5, 0.3333, 0.1298], ["N", 0.6667, 0.6667, 0.1298], ["N", 0.8333, 1.0, 0.1298], ["N", 0.6667, 0.1667, 0.1298], ["N", 0.8333, 0.5, 0.1298], ["N", 0.0, 0.8333, 0.1298], ["N", 1.0, 0.3333, 0.1298], ["Ga", 0.1667, 0.6667, 0.1733], ["Ga", 0.3333, 1.0, 0.1733], ["Ga", 0.1667, 0.1667, 0.1733], ["Ga", 0.3333, 0.5, 0.1733], ["Ga", 0.5, 0.8333, 0.1733], ["Ga", 0.5, 0.3333, 0.1733], ["Ga", 0.6667, 0.6667, 0.1733], ["Ga", 0.8333, 1.0, 0.1733], ["Ga", 0.6667, 0.1667, 0.1733], ["Ga", 0.8333, 0.5, 0.1733], ["Ga", 0.0, 0.8333, 0.1733], ["Ga", 1.0, 0.3333, 0.1733], ["N", 0.0, 0.5, 0.1875], ["N", 0.1667, 0.8333, 0.1875], ["N", 0.0, 0.0, 0.1875], ["N", 0.1667, 0.3333, 0.1875], ["N", 0.3333, 0.6667, 0.1875], ["N", 0.3333, 0.1667, 0.1875], ["N", 0.5, 0.5, 0.1875], ["N", 0.6667, 0.8333, 0.1875], ["N", 0.5, 0.0, 0.1875], ["N", 0.6667, 0.3333, 0.1875], ["N", 0.8333, 0.6667, 0.1875], ["N", 0.8333, 0.1667, 0.1875], ["Ga", 0.0, 0.5, 0.231], ["Ga", 0.1667, 0.8333, 0.231], ["Ga", 0.0, 0.0, 0.231], ["Ga", 0.1667, 0.3333, 0.231], ["Ga", 0.3333, 0.6667, 0.231], ["Ga", 0.3333, 0.1667, 0.231], ["Ga", 0.5, 0.5, 0.231], ["Ga", 0.6667, 0.8333, 0.231], ["Ga", 0.5, 0.0, 0.231], ["Ga", 0.6667, 0.3333, 0.231], ["Ga", 0.8333, 0.6667, 0.231], ["Ga", 0.8333, 0.1667, 0.231], ["N", 0.1667, 0.6667, 0.2453], ["N", 0.3333, 1.0, 0.2453], ["N", 0.1667, 0.1667, 0.2453], ["N", 0.3333, 0.5, 0.2453], ["N", 0.5, 0.8333, 0.2453], ["N", 0.5, 0.3333, 0.2453], ["N", 0.6667, 0.6667, 0.2453], ["N", 0.8333, 1.0, 0.2453], ["N", 0.6667, 0.1667, 0.2453], ["N", 0.8333, 0.5, 0.2453], ["N", 0.0, 0.8333, 0.2453], ["N", 1.0, 0.3333, 0.2453], ["H", 0.3333, 1.0, 0.268], ["H", 0.1667, 0.1667, 0.268], ["H", 0.3333, 0.5, 0.268], ["H", 0.5, 0.8333, 0.268], ["H", 0.6667, 0.6667, 0.268], ["H", 0.6667, 0.1667, 0.268], ["H", 0.8333, 0.5, 0.268], ["H", 0.0, 0.8333, 0.268], ["H", 1.0, 0.3333, 0.268], ["O", 0.5224, 0.6886, 0.9115], ["O", 0.1631, 0.8385, 0.9569], ["O", 0.5968, 0.2352, 0.881], ["O", 0.4442, 0.3619, 0.846], ["Pr", 0.2731, 0.0213, 0.7086], ["Pr", 0.4934, 0.9903, 0.8671], ["O", 0.7698, 0.6344, 0.9616], ["Pr", 0.1958, 0.5781, 0.8285], ["Ti", 0.2557, 0.0165, 0.7971], ["O", 0.0705, 0.7868, 0.8953], ["O", 0.2651, 0.803, 0.852], ["Ti", 0.9119, 0.3412, 0.7587], ["O", 0.7886, 0.7432, 0.9089], ["O", 0.6597, 0.81, 0.9584], ["O", 0.0196, 0.4447, 0.7885], ["O", 0.1956, 0.1816, 0.716], ["O", 0.5784, 0.9965, 0.7829], ["O", 0.5283, 0.1634, 0.7174], ["Ti", 0.5158, 0.8176, 0.793], ["O", 0.8563, 0.6777, 0.6644], ["Ti", 0.8684, 0.6577, 0.8895], ["O", 0.6989, 0.3386, 0.9585], ["O", 0.113, 0.846, 0.8087], ["Ti", 0.8148, 0.7944, 0.6836], ["O", 0.59, 0.7597, 0.7609], ["O", 0.1549, 0.3112, 0.666], ["O", 0.4541, 0.4763, 0.6636], ["O", 0.5262, 0.8188, 0.833], ["O", 0.2714, 0.6158, 0.7349], ["Ti", 0.1003, 0.3339, 0.894], ["O", 0.7629, 0.6157, 0.7622], ["Pr", 0.1683, 0.0073, 0.9255], ["O", 0.6983, 0.1496, 0.8345], ["O", 0.6253, 0.6282, 0.8195], ["Pr", 0.8285, 0.3648, 0.8617], ["O", 0.9348, 0.1628, 0.7706], ["O", 0.4711, 0.3769, 0.775], ["O", 0.4975, 0.01, 0.6647], ["O", 0.8986, 0.7766, 0.8553], ["O", 0.3273, 0.7482, 0.7883], ["Ti", 0.5255, 0.3503, 0.8803], ["Ti", 0.5898, 0.0705, 0.7431], ["Ti", 0.9665, 0.0492, 0.7928], ["O", 0.6975, 0.242, 0.7663], ["O", 0.3471, 0.6937, 0.9578], ["Ti", 0.1114, 0.8163, 0.8525], ["O", 0.142, 0.5039, 0.8815], ["O", 0.1617, 0.1207, 0.7909], ["O", 0.5596, 0.9816, 0.9585], ["O", 0.9694, 0.9681, 0.6656], ["O", 0.9234, 0.0363, 0.8327], ["O", 0.3081, 0.9882, 0.7613], ["Pr", 0.6378, 0.4241, 0.7342], ["O", 0.1591, 0.7817, 0.7227], ["O", 0.9975, 0.6076, 0.8444], ["Ti", 0.0733, 0.1013, 0.8577], ["O", 0.7196, 0.5141, 0.8687], ["O", 0.965, 0.4558, 0.6604], ["Ti", 0.6393, 0.6413, 0.9388], ["O", 0.3891, 0.441, 0.7179], ["Ti", 0.3104, 0.3246, 0.684], ["Pr", 0.1579, 0.6613, 0.9241], ["O", 0.674, 0.8112, 0.6653], ["Pr", 0.2388, 0.3605, 0.7579], ["Ti", 0.2883, 0.7781, 0.7477], ["Pr", 0.6603, 0.7668, 0.8666], ["Ti", 0.6478, 0.155, 0.6815], ["O", 0.8712, 0.4517, 0.7349], ["O", 0.3759, 0.853, 0.9097], ["Pr", 0.8326, 0.0359, 0.931], ["O", 0.6516, 0.9494, 0.8956], ["O", 0.7991, 0.1469, 0.6637], ["Pr", 0.8436, 0.6391, 0.8107], ["O", 0.2182, 0.366, 0.9257], ["O", 0.6807, 0.6595, 0.7122], ["O", 0.0233, 0.0931, 0.8961], ["O", 0.9137, 0.2762, 0.9052], ["O", 0.8911, 0.5089, 0.9091], ["O", 0.3307, 0.1794, 0.6664], ["O", 0.3257, 0.2044, 0.9597], ["Ti", 0.7541, 0.7667, 0.7492], ["O", 0.3303, 0.488, 0.8041], ["Ti", 0.6196, 0.1969, 0.8062], ["Ti", 0.4942, 0.8247, 0.9331], ["O", 0.1795, 0.0159, 0.8561], ["Pr", 0.0679, 0.5502, 0.7001], ["Ti", 0.4767, 0.4587, 0.8111], ["O", 0.8698, 0.8688, 0.7819], ["Ti", 0.3758, 0.353, 0.9338], ["O", 0.0059, 0.0116, 0.9576], ["O", 0.5533, 0.4668, 0.9136], ["O", 0.0022, 0.4965, 0.9611], ["O", 0.4279, 0.0969, 0.8168], ["O", 0.4513, 0.8882, 0.7282], ["O", 0.705, 0.38, 0.8159], ["Pr", 0.4693, 0.6781, 0.7007], ["O", 0.7275, 0.1037, 0.7185], ["O", 0.6594, 0.3087, 0.6656], ["O", 0.4762, 0.5035, 0.9621], ["O", 0.1361, 0.2888, 0.8558], ["Pr", 0.9563, 0.1341, 0.7008], ["O", 0.8583, 0.2144, 0.9609], ["O", 0.3044, 0.6544, 0.6669], ["Ti", 0.8521, 0.3669, 0.94], ["O", 0.0383, 0.3465, 0.7291], ["O", 0.8786, 0.9007, 0.7206], ["O", 0.3542, 0.2324, 0.9018]]}, "structure_after_r2scan": {"lattice_angstrom": [[9.567, 5.524, 0.0], [-9.567, 5.524, 0.0], [0.0, 0.0, 44.966]], "sites_fractional": [["Ga", 0.9935, 0.4929, 0.6231], ["Ga", 0.1632, 0.8298, 0.6159], ["Ga", 0.9964, 0.9978, 0.6248], ["Ga", 0.1632, 0.3316, 0.6248], ["Ga", 0.3278, 0.6622, 0.6274], ["Ga", 0.3338, 0.1687, 0.6246], ["Ga", 0.495, 0.4977, 0.6242], ["Ga", 0.6659, 0.8309, 0.6246], ["Ga", 0.4998, 0.9987, 0.6248], ["Ga", 0.6668, 0.3331, 0.6247], ["Ga", 0.8328, 0.6622, 0.6238], ["Ga", 0.8308, 0.1651, 0.6234], ["N", 0.1644, 0.6634, 0.6095], ["N", 0.3323, 0.9996, 0.6106], ["N", 0.1648, 0.1638, 0.6105], ["N", 0.3281, 0.4987, 0.61], ["N", 0.4971, 0.8303, 0.6115], ["N", 0.4998, 0.3325, 0.61], ["N", 0.6649, 0.6635, 0.6102], ["N", 0.8305, 0.9972, 0.6097], ["N", 0.6635, 0.165, 0.6093], ["N", 0.8291, 0.4976, 0.6088], ["N", 0.9978, 0.8327, 0.6089], ["N", 0.9984, 0.3276, 0.6089], ["Ga", 0.167, 0.664, 0.5657], ["Ga", 0.3355, 0.0023, 0.5658], ["Ga", 0.1662, 0.1667, 0.5669], ["Ga", 0.3323, 0.4997, 0.5669], ["Ga", 0.4996, 0.8325, 0.5674], ["Ga", 0.5009, 0.334, 0.5667], ["Ga", 0.666, 0.666, 0.5667], ["Ga", 0.8326, 0.9997, 0.5665], ["Ga", 0.6668, 0.1671, 0.5664], ["Ga", 0.8322, 0.4994, 0.5661], ["Ga", 0.9977, 0.8335, 0.5653], ["Ga", 0.0002, 0.3319, 0.5662], ["N", 0.0, 0.5, 0.552], ["N", 0.1667, 0.8333, 0.552], ["N", 0.0, 0.0, 0.552], ["N", 0.1667, 0.3333, 0.552], ["N", 0.3333, 0.6667, 0.552], ["N", 0.3333, 0.1667, 0.552], ["N", 0.5, 0.5, 0.552], ["N", 0.6667, 0.8333, 0.552], ["N", 0.5, 0.0, 0.552], ["N", 0.6667, 0.3333, 0.552], ["N", 0.8333, 0.6667, 0.552], ["N", 0.8333, 0.1667, 0.552], ["Ga", 0.0, 0.5, 0.5085], ["Ga", 0.1667, 0.8333, 0.5085], ["Ga", 0.0, 0.0, 0.5085], ["Ga", 0.1667, 0.3333, 0.5085], ["Ga", 0.3333, 0.6667, 0.5085], ["Ga", 0.3333, 0.1667, 0.5085], ["Ga", 0.5, 0.5, 0.5085], ["Ga", 0.6667, 0.8333, 0.5085], ["Ga", 0.5, 0.0, 0.5085], ["Ga", 0.6667, 0.3333, 0.5085], ["Ga", 0.8333, 0.6667, 0.5085], ["Ga", 0.8333, 0.1667, 0.5085], ["N", 0.1667, 0.6667, 0.4942], ["N", 0.3333, 1.0, 0.4942], ["N", 0.1667, 0.1667, 0.4942], ["N", 0.3333, 0.5, 0.4942], ["N", 0.5, 0.8333, 0.4942], ["N", 0.5, 0.3333, 0.4942], ["N", 0.6667, 0.6667, 0.4942], ["N", 0.8333, 1.0, 0.4942], ["N", 0.6667, 0.1667, 0.4942], ["N", 0.8333, 0.5, 0.4942], ["N", 0.0, 0.8333, 0.4942], ["N", 1.0, 0.3333, 0.4942], ["Ga", 0.1667, 0.6667, 0.4507], ["Ga", 0.3333, 1.0, 0.4507], ["Ga", 0.1667, 0.1667, 0.4507], ["Ga", 0.3333, 0.5, 0.4507], ["Ga", 0.5, 0.8333, 0.4507], ["Ga", 0.5, 0.3333, 0.4507], ["Ga", 0.6667, 0.6667, 0.4507], ["Ga", 0.8333, 1.0, 0.4507], ["Ga", 0.6667, 0.1667, 0.4507], ["Ga", 0.8333, 0.5, 0.4507], ["Ga", 0.0, 0.8333, 0.4507], ["Ga", 1.0, 0.3333, 0.4507], ["N", 0.0, 0.5, 0.4365], ["N", 0.1667, 0.8333, 0.4365], ["N", 0.0, 0.0, 0.4365], ["N", 0.1667, 0.3333, 0.4365], ["N", 0.3333, 0.6667, 0.4365], ["N", 0.3333, 0.1667, 0.4365], ["N", 0.5, 0.5, 0.4365], ["N", 0.6667, 0.8333, 0.4365], ["N", 0.5, 0.0, 0.4365], ["N", 0.6667, 0.3333, 0.4365], ["N", 0.8333, 0.6667, 0.4365], ["N", 0.8333, 0.1667, 0.4365], ["Ga", 0.0, 0.5, 0.3929], ["Ga", 0.1667, 0.8333, 0.3929], ["Ga", 0.0, 0.0, 0.3929], ["Ga", 0.1667, 0.3333, 0.3929], ["Ga", 0.3333, 0.6667, 0.3929], ["Ga", 0.3333, 0.1667, 0.3929], ["Ga", 0.5, 0.5, 0.3929], ["Ga", 0.6667, 0.8333, 0.3929], ["Ga", 0.5, 0.0, 0.3929], ["Ga", 0.6667, 0.3333, 0.3929], ["Ga", 0.8333, 0.6667, 0.3929], ["Ga", 0.8333, 0.1667, 0.3929], ["N", 0.1667, 0.6667, 0.3787], ["N", 0.3333, 1.0, 0.3787], ["N", 0.1667, 0.1667, 0.3787], ["N", 0.3333, 0.5, 0.3787], ["N", 0.5, 0.8333, 0.3787], ["N", 0.5, 0.3333, 0.3787], ["N", 0.6667, 0.6667, 0.3787], ["N", 0.8333, 1.0, 0.3787], ["N", 0.6667, 0.1667, 0.3787], ["N", 0.8333, 0.5, 0.3787], ["N", 0.0, 0.8333, 0.3787], ["N", 1.0, 0.3333, 0.3787], ["H", 0.3333, 1.0, 0.356], ["H", 0.1667, 0.1667, 0.356], ["H", 0.3333, 0.5, 0.356], ["H", 0.5, 0.8333, 0.356], ["H", 0.6667, 0.6667, 0.356], ["H", 0.6667, 0.1667, 0.356], ["H", 0.8333, 0.5, 0.356], ["H", 0.0, 0.8333, 0.356], ["H", 1.0, 0.3333, 0.356], ["Ga", 0.0054, 0.5053, 0.0021], ["Ga", 0.1692, 0.8367, 0.9974], ["Ga", 0.0018, 0.0, 0.998], ["Ga", 0.1678, 0.334, 0.0071], ["Ga", 0.3383, 0.6731, 0.9984], ["Ga", 0.3392, 0.1725, 0.9996], ["Ga", 0.5035, 0.5034, 0.0025], ["Ga", 0.6679, 0.8336, 0.9996], ["Ga", 0.5106, 0.0006, 0.9967], ["Ga", 0.6739, 0.3375, 0.999], ["Ga", 0.8319, 0.6667, 0.0001], ["Ga", 0.835, 0.1723, 0.0006], ["N", 0.1724, 0.6726, 0.0139], ["N", 0.3407, 0.0041, 0.0117], ["N", 0.1689, 0.1668, 0.0145], ["N", 0.3336, 0.5036, 0.0145], ["N", 0.5031, 0.8341, 0.0145], ["N", 0.5066, 0.3366, 0.014], ["N", 0.6676, 0.6699, 0.0158], ["N", 0.8359, 0.0034, 0.013], ["N", 0.6681, 0.1692, 0.0142], ["N", 0.8375, 0.503, 0.0148], ["N", 0.0015, 0.8345, 0.0133], ["N", 0.003, 0.3366, 0.0158], ["Ga", 0.1682, 0.6686, 0.0572], ["Ga", 0.335, 0.9999, 0.0561], ["Ga", 0.1665, 0.1646, 0.0582], ["Ga", 0.3346, 0.5027, 0.0584], ["Ga", 0.5007, 0.8339, 0.0573], ["Ga", 0.5015, 0.3333, 0.0575], ["Ga", 0.6676, 0.6681, 0.0582], ["Ga", 0.8335, 0.9999, 0.0569], ["Ga", 0.6657, 0.1664, 0.0572], ["Ga", 0.8331, 0.5004, 0.0577], ["Ga", 0.0004, 0.8332, 0.0568], ["Ga", 0.9988, 0.3335, 0.059], ["N", 0.0, 0.5, 0.072], ["N", 0.1667, 0.8333, 0.072], ["N", 0.0, 0.0, 0.072], ["N", 0.1667, 0.3333, 0.072], ["N", 0.3333, 0.6667, 0.072], ["N", 0.3333, 0.1667, 0.072], ["N", 0.5, 0.5, 0.072], ["N", 0.6667, 0.8333, 0.072], ["N", 0.5, 0.0, 0.072], ["N", 0.6667, 0.3333, 0.072], ["N", 0.8333, 0.6667, 0.072], ["N", 0.8333, 0.1667, 0.072], ["Ga", 0.0, 0.5, 0.1155], ["Ga", 0.1667, 0.8333, 0.1155], ["Ga", 0.0, 0.0, 0.1155], ["Ga", 0.1667, 0.3333, 0.1155], ["Ga", 0.3333, 0.6667, 0.1155], ["Ga", 0.3333, 0.1667, 0.1155], ["Ga", 0.5, 0.5, 0.1155], ["Ga", 0.6667, 0.8333, 0.1155], ["Ga", 0.5, 0.0, 0.1155], ["Ga", 0.6667, 0.3333, 0.1155], ["Ga", 0.8333, 0.6667, 0.1155], ["Ga", 0.8333, 0.1667, 0.1155], ["N", 0.1667, 0.6667, 0.1298], ["N", 0.3333, 1.0, 0.1298], ["N", 0.1667, 0.1667, 0.1298], ["N", 0.3333, 0.5, 0.1298], ["N", 0.5, 0.8333, 0.1298], ["N", 0.5, 0.3333, 0.1298], ["N", 0.6667, 0.6667, 0.1298], ["N", 0.8333, 1.0, 0.1298], ["N", 0.6667, 0.1667, 0.1298], ["N", 0.8333, 0.5, 0.1298], ["N", 0.0, 0.8333, 0.1298], ["N", 1.0, 0.3333, 0.1298], ["Ga", 0.1667, 0.6667, 0.1733], ["Ga", 0.3333, 1.0, 0.1733], ["Ga", 0.1667, 0.1667, 0.1733], ["Ga", 0.3333, 0.5, 0.1733], ["Ga", 0.5, 0.8333, 0.1733], ["Ga", 0.5, 0.3333, 0.1733], ["Ga", 0.6667, 0.6667, 0.1733], ["Ga", 0.8333, 1.0, 0.1733], ["Ga", 0.6667, 0.1667, 0.1733], ["Ga", 0.8333, 0.5, 0.1733], ["Ga", 0.0, 0.8333, 0.1733], ["Ga", 1.0, 0.3333, 0.1733], ["N", 0.0, 0.5, 0.1875], ["N", 0.1667, 0.8333, 0.1875], ["N", 0.0, 0.0, 0.1875], ["N", 0.1667, 0.3333, 0.1875], ["N", 0.3333, 0.6667, 0.1875], ["N", 0.3333, 0.1667, 0.1875], ["N", 0.5, 0.5, 0.1875], ["N", 0.6667, 0.8333, 0.1875], ["N", 0.5, 0.0, 0.1875], ["N", 0.6667, 0.3333, 0.1875], ["N", 0.8333, 0.6667, 0.1875], ["N", 0.8333, 0.1667, 0.1875], ["Ga", 0.0, 0.5, 0.231], ["Ga", 0.1667, 0.8333, 0.231], ["Ga", 0.0, 0.0, 0.231], ["Ga", 0.1667, 0.3333, 0.231], ["Ga", 0.3333, 0.6667, 0.231], ["Ga", 0.3333, 0.1667, 0.231], ["Ga", 0.5, 0.5, 0.231], ["Ga", 0.6667, 0.8333, 0.231], ["Ga", 0.5, 0.0, 0.231], ["Ga", 0.6667, 0.3333, 0.231], ["Ga", 0.8333, 0.6667, 0.231], ["Ga", 0.8333, 0.1667, 0.231], ["N", 0.1667, 0.6667, 0.2453], ["N", 0.3333, 1.0, 0.2453], ["N", 0.1667, 0.1667, 0.2453], ["N", 0.3333, 0.5, 0.2453], ["N", 0.5, 0.8333, 0.2453], ["N", 0.5, 0.3333, 0.2453], ["N", 0.6667, 0.6667, 0.2453], ["N", 0.8333, 1.0, 0.2453], ["N", 0.6667, 0.1667, 0.2453], ["N", 0.8333, 0.5, 0.2453], ["N", 0.0, 0.8333, 0.2453], ["N", 1.0, 0.3333, 0.2453], ["H", 0.3333, 1.0, 0.268], ["H", 0.1667, 0.1667, 0.268], ["H", 0.3333, 0.5, 0.268], ["H", 0.5, 0.8333, 0.268], ["H", 0.6667, 0.6667, 0.268], ["H", 0.6667, 0.1667, 0.268], ["H", 0.8333, 0.5, 0.268], ["H", 0.0, 0.8333, 0.268], ["H", 1.0, 0.3333, 0.268], ["O", 0.528, 0.6885, 0.9119], ["O", 0.1672, 0.8393, 0.957], ["O", 0.6081, 0.2379, 0.8815], ["O", 0.4559, 0.3601, 0.8456], ["Pr", 0.3052, 0.0304, 0.7085], ["Pr", 0.509, 0.9941, 0.8666], ["O", 0.7761, 0.6372, 0.9617], ["Pr", 0.2073, 0.587, 0.8273], ["Ti", 0.2806, 0.0252, 0.7966], ["O", 0.0802, 0.7894, 0.8955], ["O", 0.2796, 0.8096, 0.8512], ["Ti", 0.9317, 0.3535, 0.7573], ["O", 0.7962, 0.7471, 0.9096], ["O", 0.6682, 0.8156, 0.9582], ["O", 0.0437, 0.4573, 0.7867], ["O", 0.2084, 0.1799, 0.7158], ["O", 0.6017, 0.0032, 0.7834], ["O", 0.5508, 0.1779, 0.7187], ["Ti", 0.5342, 0.8234, 0.7937], ["O", 0.8622, 0.6847, 0.6641], ["Ti", 0.8791, 0.6653, 0.8901], ["O", 0.71, 0.3419, 0.9586], ["O", 0.1315, 0.8626, 0.8093], ["Ti", 0.8201, 0.7999, 0.6836], ["O", 0.6054, 0.7617, 0.7618], ["O", 0.1615, 0.3103, 0.6666], ["O", 0.4599, 0.4799, 0.6642], ["O", 0.5418, 0.8268, 0.8338], ["O", 0.2923, 0.6223, 0.7353], ["Ti", 0.1138, 0.3439, 0.8941], ["O", 0.784, 0.624, 0.7624], ["Pr", 0.1749, 0.01, 0.9252], ["O", 0.7214, 0.1573, 0.836], ["O", 0.6308, 0.6302, 0.8206], ["Pr", 0.8413, 0.3759, 0.8631], ["O", 0.9746, 0.177, 0.769], ["O", 0.4899, 0.3853, 0.7753], ["O", 0.5032, 0.0214, 0.666], ["O", 0.9071, 0.7831, 0.8561], ["O", 0.3465, 0.7573, 0.7883], ["Ti", 0.5349, 0.3513, 0.8805], ["Ti", 0.613, 0.0802, 0.7441], ["Ti", 0.9961, 0.0577, 0.7919], ["O", 0.7242, 0.2484, 0.7676], ["O", 0.3513, 0.6957, 0.9577], ["Ti", 0.1265, 0.8226, 0.8525], ["O", 0.1502, 0.5115, 0.8811], ["O", 0.1917, 0.133, 0.7897], ["O", 0.5616, 0.9834, 0.9586], ["O", 0.9696, 0.973, 0.6652], ["O", 0.9536, 0.0521, 0.8312], ["O", 0.3322, 0.9941, 0.7608], ["Pr", 0.6473, 0.4355, 0.7338], ["O", 0.1845, 0.7918, 0.7212], ["O", 0.0107, 0.6153, 0.8434], ["Ti", 0.0917, 0.1074, 0.859], ["O", 0.7299, 0.5191, 0.8692], ["O", 0.9735, 0.467, 0.6614], ["Ti", 0.644, 0.6436, 0.939], ["O", 0.4048, 0.4371, 0.7185], ["Ti", 0.3168, 0.3211, 0.6848], ["Pr", 0.1635, 0.6655, 0.9244], ["O", 0.6744, 0.8114, 0.6658], ["Pr", 0.2462, 0.3596, 0.7585], ["Ti", 0.3122, 0.7873, 0.7472], ["Pr", 0.6674, 0.7642, 0.8676], ["Ti", 0.6613, 0.1647, 0.6821], ["O", 0.8868, 0.4592, 0.7338], ["O", 0.3835, 0.8571, 0.9092], ["Pr", 0.8422, 0.0388, 0.9301], ["O", 0.6597, 0.9484, 0.8956], ["O", 0.8075, 0.15, 0.6641], ["Pr", 0.8495, 0.6429, 0.8122], ["O", 0.228, 0.3697, 0.926], ["O", 0.6915, 0.6612, 0.7125], ["O", 0.0288, 0.0883, 0.8964], ["O", 0.9249, 0.2793, 0.9051], ["O", 0.9024, 0.514, 0.9098], ["O", 0.3396, 0.181, 0.6659], ["O", 0.3307, 0.2028, 0.9595], ["Ti", 0.7704, 0.7728, 0.7499], ["O", 0.3358, 0.487, 0.8043], ["Ti", 0.6444, 0.2047, 0.8074], ["Ti", 0.4998, 0.8288, 0.9328], ["O", 0.1958, 0.0195, 0.8598], ["Pr", 0.0893, 0.5597, 0.7011], ["Ti", 0.4834, 0.4602, 0.8113], ["O", 0.8875, 0.8763, 0.782], ["Ti", 0.3839, 0.3536, 0.9336], ["O", 0.0113, 0.0124, 0.9576], ["O", 0.5597, 0.4696, 0.9134], ["O", 0.0137, 0.4968, 0.9612], ["O", 0.4502, 0.1019, 0.8172], ["O", 0.4759, 0.898, 0.7279], ["O", 0.7281, 0.388, 0.8166], ["Pr", 0.4791, 0.6705, 0.701], ["O", 0.7501, 0.117, 0.7192], ["O", 0.669, 0.3152, 0.6657], ["O", 0.4837, 0.5048, 0.9622], ["O", 0.1599, 0.2965, 0.8581], ["Pr", 0.9701, 0.1384, 0.7014], ["O", 0.8649, 0.2137, 0.9609], ["O", 0.3115, 0.659, 0.6676], ["Ti", 0.8623, 0.3682, 0.94], ["O", 0.0579, 0.3575, 0.7276], ["O", 0.8847, 0.9066, 0.7203], ["O", 0.3636, 0.233, 0.9021]]}, "definitions": "The barrier for holes is the channel's valence edge less the insulator's, and that for electrons is the insulator's conduction edge less the channel's. By our own rule, the glass's valence edge passes over one filled level for every 20 anions, which in oxides usually puts it 0.2 to 0.7 eV under the highest, and with nitrogen can put it further. Its conduction edge passes over up to as many empty levels that are spread over fewer than ten atoms.", "run_times": ["r²SCAN and HSE06 on the channel's crystal in our DFT code (4 atoms): 11 s on 16 vCPUs (Intel Xeon).", "melt, quench and vibrations of the glass with PET-MAD, 6 runs (98 atoms): 2,115 to 2,864 s each on 4 vCPUs (AMD EPYC).", "r²SCAN relaxation of the glass in our DFT code, 6 runs (98 atoms): 189 to 895 s each on 16 vCPUs (AMD EPYC).", "levels of the glass in our DFT code, once with HSE06 and twice with dielectric-dependent PBE0, 6 runs (98 atoms): 251 to 770 s each on 16 vCPUs (AMD EPYC, Intel Xeon).", "melt and quench of the insulator on the channel with PET-MAD, 10 runs (275 atoms): 1,199 to 3,864 s each on 16 vCPUs (AMD EPYC).", "r²SCAN relaxation of the stack in our DFT code, 10 runs (365 atoms): 576 to 1,372 s each on 16 vCPUs (AMD EPYC, Intel Xeon)."]}